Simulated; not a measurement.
{"formula": "RbNaB2Br8", "space_group": "R-3", "property": "electric field gradients and quadrupole couplings", "method": {"name": "r²SCAN+rVV10", "program": "dft", "known_error": "In our tests on 74 crystals, 83 quadrupole couplings of various elements lay typically 10% from the measured ones, and within 25% four times in five, though small ones can be far off."}, "notes": ["The gradients are for atoms at rest. Vzz is the tensor's principal value of largest size. A coupling is the size of eQVzz/h, for the isotope's tabulated quadrupole moment Q (Stone, IAEA, INDC(NDS)-0833, 2021). A site's number counts its element's sites in the structure's order.", "The remaining notes are on the crystal's structure and ground state.", "The gap of a halide in r²SCAN+rVV10 is typically 25 to 35% too narrow, by our tests."], "values": {"sites": {"Rb": {"Vzz_1e21_V_per_m2": -0.38, "asymmetry": 0.0, "isotope": "87Rb", "quadrupole_coupling_size_MHz": 1.21, "highest_NQR_line_MHz": 0.607}, "Na": {"Vzz_1e21_V_per_m2": -0.113, "asymmetry": 0.0, "isotope": "23Na", "quadrupole_coupling_size_MHz": 0.283, "highest_NQR_line_MHz": 0.142}, "B": {"Vzz_1e21_V_per_m2": -0.157, "asymmetry": 0.0, "isotope": "11B", "quadrupole_coupling_size_MHz": 0.154, "highest_NQR_line_MHz": 0.077}, "Br1": {"Vzz_1e21_V_per_m2": 48.5, "asymmetry": 0.0, "Vzz_axis": "along c (towards a neighbouring B)", "isotope": "79Br", "quadrupole_coupling_size_MHz": 362, "highest_NQR_line_MHz": 181}, "Br2": {"Vzz_1e21_V_per_m2": 46.9, "asymmetry": 0.16, "Vzz_axis": "towards a neighbouring B", "isotope": "79Br", "quadrupole_coupling_size_MHz": 350, "highest_NQR_line_MHz": 176}}}, "structure": {"cell": {"a": 6.442, "c": 28.113}, "sites": [["Rb", "3a", 0, 0, 0], ["Na", "3b", 0, 0, 0.5], ["B", "6c", 0, 0, 0.2534], ["Br", "6c", 0, 0, 0.325], ["Br", "18f", 0.0259, 0.31, 0.7702]], "relaxed_in": "r²SCAN+rVV10", "starting_structure": "a calculated one from the Alexandria database"}, "ground_state": {"method": "r²SCAN+rVV10", "program": "dft", "energy_above_hull_meV_per_atom": 0, "magnetic_order": "none"}, "notes_on_the_results": {"notes": ["By Löwdin's projections, Br1's p orbital along the axis of Vzz holds 1.40 electrons, and the two across it 1.92 each on average; Br2's p orbital along the axis of Vzz holds 1.42 electrons, and the two across it 1.92 each on average. These counts move charge from anions to cations, so they compare only between sites with like neighbours, and to about 0.03 electron. In our tests such counts followed large changes of a gradient, but not always those of about 10%."]}, "run_times": {"this_property": ["r²SCAN+rVV10 single point with electric field gradients (12 atoms, 196 k-points): 9 s on 16 vCPUs (Intel Xeon).", "r²SCAN+rVV10 single point (12 atoms, 196 k-points): 15 s on 16 vCPUs (Intel Xeon).", "Together these used 6.4 vCPU-minutes."]}}